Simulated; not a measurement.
{"formula": "Cd5TeS4", "space_group": "I-4m2", "property": "point defect", "of": {"defect": "Te on Cd's site", "site": ["Cd", "2a", 0, 0, 0]}, "method": {"name": "HSE06 supercell at one k-point, with the atoms held where r²SCAN+rVV10 left them after a search in PBEsol, and corrected for its size", "program": "VASP 6.6.1, with our DFT code for the band gap and the permittivities, and pydefect 0.10.1 for the correction"}, "notes": ["Charges from +4 to −2 were calculated, in a supercell of 50 atoms whose images lie 9.5 Å apart. There, at one mean-value k-point, away from Γ, VASP relaxed 26 defect structures with PBEsol, and then, with r²SCAN+rVV10, the best at each charge that the defect held. A relaxation stops, often at its first step in the second functional, once it is predicted to gain under 4 meV more in the first or 8 meV in the second, and that gain is counted. One that runs out of steps may have up to 50 meV left. The size correction (after Kumagai and Oba) uses a static permittivity of 9.4 to 9.6 by axis. Of three sites it is on the one that is lowest at a charge of +4, by 0.23 and 0.23 eV in PBEsol. Its other charges were started only there, and on another site its levels may differ.", "Only the nearest neighbours are listed, so longer bonds may be left out.", "The remaining notes are on the crystal's structure and ground state.", "Without spin–orbit coupling, a narrow gap in r²SCAN+rVV10 of a compound of Sb, Te, Hg or Tl can be too wide as well as too narrow.", "With spin–orbit coupling a gap in r²SCAN+rVV10 is usually too narrow, so it needn't be nearer the real one than the gap without."], "caution": "Some of these results are doubtful; see the notes after them.", "values": {"host_band_gap_eV": 1.38, "stable_charges": [1, 0], "further_charges_may_be_stable": true, "transition_levels": [{"charges": "+1/0", "above_valence_band_eV": 0.31, "below_conduction_band_eV": 1.07}]}, "structure": {"cell": {"a": 4.256, "c": 29.538}, "sites": [["Cd", "2a", 0, 0, 0], ["Cd", "4e", 0, 0, 0.1896], ["Cd", "4e", 0, 0, 0.4056], ["Te", "2c", 0, 0.5, 0.25], ["S", "4f", 0, 0.5, 0.0472], ["S", "4f", 0, 0.5, 0.6418]], "relaxed_in": "r²SCAN+rVV10", "starting_structure": "a calculated one from the Materials Project"}, "ground_state": {"method": "r²SCAN+rVV10", "program": "our DFT code", "energy_above_hull_meV_per_atom": 23, "magnetic_order": "none"}, "notes_on_the_results": {"notes": ["VASP then ran HSE06 on five of the defect's structures and on the perfect cell, with the atoms held. Those are the states that were stable in r²SCAN or might become so, and the hybrid hasn't tested any other charge. The valence-band top is the perfect cell's highest level, moved by r²SCAN's step from its k-point to the true top, and the gap of 1.4 eV is HSE06's by our DFT code. These values leave out spin–orbit coupling, which narrows the ground state's gap by 0.15 eV.", "As the Fermi level rises through the gap, the defect's charge seems to go from +1 to 0. (+1/0) lies 0.31 eV above the valence-band top and 1.07 eV below the conduction-band bottom. No negative state was found to be stable in the gap (though the crossing (0/−1) lies only 0.09 eV inside the conduction band).", "Counting from the valence-band top, the study from r²SCAN+rVV10's energies, in the same gap, has (+1/0) at 0.35 eV; (0/−1) at 1.26 eV.", "At a charge of +1, with one unpaired electron and 85% of the atoms' spin on one Te and one S, it has 4 S at 2.54 to 3.06 Å, where Cd had 4 S at 2.54 Å, and lies 0.6 Å off the site. At a charge of 0, it has 3 S at 2.57 to 2.65 Å, where Cd had 4 S at 2.54 Å (of which 1 S is now 3.44 Å away), and lies 0.9 Å off the site.", "The study in r²SCAN has these doubts, which the hybrid hasn't tested. A separate search, for the crystal's doping limits, found this defect lower, with a formation energy at the valence-band top of 0.91 eV at a charge of +2 and 1.11 eV at +1, though perhaps on another site. So a stable charge or a level may be missing or wrong here.", "The remaining notes are on the crystal's structure and ground state.", "Learned potentials relaxed some other structures of this formula and put them higher, and DFT didn't calculate them, so one may still be lower."], "on_the_method": {"known_error": "This sort of defect wasn't checked systematically, but donors' levels deeper than 0.1 eV were 0.3 eV from measured ones on average, and anion vacancies' 0.5 eV."}}, "run_times": {"this_property": ["Our DFT code, r²SCAN single point, 2 runs (10 atoms): 16 s (49 k-points) and 19 s (144 k-points) on 4 vCPUs.", "Our DFT code, r²SCAN single point with band energies, 2 runs (10 atoms, 100 k-points): 25 s (bands at 16 k-points) and 37 s (bands at 75 k-points) on 4 vCPUs (AMD EPYC).", "Our DFT code, HSE06 single point with band energies (10 atoms, 81 k-points, bands at 1 k-point): 1.8 min on 16 vCPUs (Intel Xeon).", "Our DFT code, r²SCAN single point with band energies (10 atoms, 81 k-points, bands at 4 k-points): 7 s on 4 vCPUs (AMD EPYC 9R45).", "Our DFT code, r²SCAN DFPT Γ-point phonons, permittivity and Born charges with their ground state (10 atoms, 100 k-points, 675-point k-mesh for the density and further k-points of its own for the field's response): 9 s on one H100 GPU.", "pydefect, finite-size charge corrections, 29 runs: 2 to 3 s each on 4 vCPUs, summing to 61 s.", "Its runs, timed or not, include those on the perfect crystal, and the semilocal search for the defect's structures."]}}